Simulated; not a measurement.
{"series": "Knocking Ni off bare NiSi(010), in the setting Pnma, whose b is the shortest axis, from atom 65", "what_changes": "the kick's angle from the normal, at one azimuth", "about": "These values are gathered from the members' own records, and the series may have further members that aren't given here. A pair of members is compared in the methods that have both. The methods disagree on it if two put it in opposite orders, each by more than any stated margin, and it's otherwise too close to tell if one is within that margin. Signs are counted likewise. A percentage is null where the mean size is within the margin. Agreement between methods doesn't show that they're right.", "quantities": [{"quantity": "the least kick that takes it off, in eV", "methods_and_checks": ["Molecular dynamics in r²SCAN in VASP, on few k-points, with each threshold found to within 3%. Where surfaces are compared, each has one site, chosen for its few bonds to the host, and beside a foreign atom if any is. It needn't be the easiest site. A group's atoms all get the same velocity, and the threshold for a recoil of just one of them could be quite different. A sample was searched again in other functionals. Three thresholds in r²SCAN were checked against electron-beam damage. A threshold's largest part is the energy to free an atom, which was checked by 24 elements' cohesive energies, without zero-point or spin–orbit terms. In r²SCAN those are a mean of 0.36 eV (6%) off, and the differences between elements 0.51 eV (25%), of which 94% have the right sign. The three thresholds meet the marks that were set beforehand, and those differences miss theirs, of 20%. Neither check has a surface of this sort, so it's unchecked."], "members": [{"member": "0°", "r²SCAN": 7.44}, {"member": "25°", "note": "After a weaker kick it comes back while moving fast sideways, and might then bounce off.", "r²SCAN": 7.6}, {"member": "50°", "note": "It probably has to squeeze past another atom. After a weaker kick it comes back while moving fast sideways, and might then bounce off. Its own record lists doubts.", "r²SCAN": 10.9}]}, {"quantity": "the frozen removal energy, in eV", "methods_and_checks": ["In VASP, on few k-points. The energy to take the kicked atoms far away with every atom frozen, theirs and the slab's, as single points on the r²SCAN structure. The slab and the free atoms are each neutral, and each the lowest that a few starting spins led to. The other methods start from r²SCAN's electronic states, and only rVV10 has long-range dispersion. Nothing relaxes, so it's more than a desorption energy. It can't be measured."], "members": [{"member": "0°", "r²SCAN": 5.96, "r²SCAN+rVV10": 6.17, "PBEsol": 6.79, "RPBE": 5.33}, {"member": "25°", "r²SCAN": 5.96, "r²SCAN+rVV10": 6.17, "PBEsol": 6.79, "RPBE": 5.33}, {"member": "50°", "note": "Its own record lists doubts.", "r²SCAN": 5.96, "r²SCAN+rVV10": 6.17, "PBEsol": 6.79, "RPBE": 5.33}], "agreement": {"margin": 0.1, "all methods": {"on_each_member's_sign": {"agree": 3, "disagree": 0}, "on_each_pair's_order": {"agree": 0, "disagree": 0, "too_close_to_tell": 3}}, "r²SCAN+rVV10 against r²SCAN": {"on_each_member's_sign": {"agree": 3, "disagree": 0}, "on_each_pair's_order": {"agree": 0, "disagree": 0, "too_close_to_tell": 3}, "mean_difference": 0.21, "mean_absolute_difference_as_percent_of_the_mean_size": 3.5, "mean_absolute_difference_in_changes_between_members_as_percent_of_their_mean_size": null}, "PBEsol against r²SCAN": {"on_each_member's_sign": {"agree": 3, "disagree": 0}, "on_each_pair's_order": {"agree": 0, "disagree": 0, "too_close_to_tell": 3}, "mean_difference": 0.83, "mean_absolute_difference_as_percent_of_the_mean_size": 13.9, "mean_absolute_difference_in_changes_between_members_as_percent_of_their_mean_size": null}, "RPBE against r²SCAN": {"on_each_member's_sign": {"agree": 3, "disagree": 0}, "on_each_pair's_order": {"agree": 0, "disagree": 0, "too_close_to_tell": 3}, "mean_difference": -0.63, "mean_absolute_difference_as_percent_of_the_mean_size": 10.6, "mean_absolute_difference_in_changes_between_members_as_percent_of_their_mean_size": null}}}]}